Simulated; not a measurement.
{"step": "CH3C(C)CC(CH2)CH2* → CH3C(C)CC(CH)CH2* + H*", "face": "Ru(10-15)", "about": "Part of a network of reactions for the thermal atomic layer deposition of Ru on itself. The slab was cut from the crystal at rev-vdW-DF2's lattice (a = 2.711, c = 4.276 Å), and is 7.2 Å thick, with its lowest 50% of atoms held. It has narrow (0001) terraces, between steps of both close-packed sorts. In rev-vdW-DF2's tests of this slab with Cl, CO and an adatom, a finer k-mesh than the energies' moved an energy of adsorption by up to 0.01 eV (0.6%), a wider cell (where the site was the same) by 0.01 eV (0.6%), and more held layers by 0.13 eV (7.0%), where the percentages are of those energies' mean size.", "method": "Plane-wave PAW DFT in our DFT code. rev-vdW-DF2 made the structures and vibrations, from starts that learned potentials proposed, and r²SCAN+rVV10, optB88-vdW and RPBE are single points on those structures. optB88-vdW is close kin to rev-vdW-DF2, so their agreement shows little, and RPBE has no dispersion, so it binds large fragments too weakly. A star marks what is adsorbed. Each fragment is alone in its cell on a clean face, where a film that grows is crowded and rough. Energies are electronic, with no zero-point energy unless they say so. The slab is Ru80, with its lowest 40 atoms held, in a cell of 1.35 nm² by 25 Å, with a dipole correction. Its k-mesh is 2×2 shifted for structures and 3×3 for energies, which are extrapolated from a Gaussian smearing of 0.2 eV. Each energy had a search for lower electronic states. rev-vdW-DF2's also tested for a magnet, and the other methods have spin only where it found one. Wavenumbers are with the slab held still, so by the reduced mass the stretch of a bond to one of its atoms is too low, by up to about half where that atom is much the lighter. Reactants and products are each at their lowest found, and apart, from runs that aren't among those timed here. Atoms count as bonded within 1.22 times the sum of their covalent radii plus 0.1 Å, and hollows of different stacking aren't told apart.", "search": "The learned potential PET-MAD began 18 scans and 40 guesses with the bonds half made, and refined the lowest, which it also tried at 24 other places. Another learned potential climbed from 32 copies of the lowest tops. DFT tried 3 of the lowest paths, and a lower one may exist. Moves between sites and conformers are taken to be faster than the step. One calculator jumped between all these structures, which is the likely cause of any warning on its trajectory's energy.", "known_errors": ["Against 15 barriers of small molecules on Ru, Rh, Ir and NiAl, derived from measurements (three are those of functionals that match molecular beams, one of them RPBE), the mean absolute error was 0.41 eV (46% of the mean size) in rev-vdW-DF2, 0.50 (55%) in r²SCAN+rVV10, 0.35 (39%) in optB88-vdW and 0.16 (18%) in RPBE. On average rev-vdW-DF2 put the 7 from the gas 0.56 eV (77%) too low, the 5 splittings on the surface 0.29 eV (31%) too low and the 3 recombinations 0.28 eV (22%) too high. In rev-vdW-DF2, 29 differences between them of over 0.2 eV (0.87 on average) were 58% off, and 86% had the right sign. So rev-vdW-DF2 missed our pass mark (0.2 eV and 25%, with differences under 50% off and 85% right in sign). RPBE met it. Trends between faces are barely tested. No measured case had a halogen, a precursor or a large ligand, or was on Mo or a silicide.", "A random 162 steps were searched again on PET-MAD alone, about three times as hard and from another seed. In rev-vdW-DF2 its top was over 0.1 eV lower (about 14% of a typical barrier) in 24, and that much higher in 11. Only 10 of the lower ones were converged saddles that lead to the products, and those were at most 0.5 eV lower.", "As a test of the program alone, VASP made r²SCAN+rVV10 single points on the same structures for 1099 steps of smaller fragments without spin. Its barriers differed from our DFT code's by a mean 0.004 eV (0.6% of their mean size), and by at most 0.03."], "outcome": "The top is a saddle that was converged on DFT's forces, with a negative curvature along its mode. DFT relaxations from its two sides gave the structures before and after it. Those could stop at 0.05 eV/Å, so either may be a shelf and no true minimum.", "top_above_the_reactants_eV": {"rev-vdW-DF2": 0.61, "r²SCAN+rVV10": 0.62, "optB88-vdW": 0.67, "RPBE": 0.66, "range": "0.06 eV, 9% of their mean size (0.06 eV without RPBE)"}, "reaction_energy_eV": {"rev-vdW-DF2": -0.08, "r²SCAN+rVV10": -0.15, "optB88-vdW": -0.03, "RPBE": 0.02, "range": "0.17 eV, of values near zero (0.12 eV without RPBE)", "signs": "too near zero to tell"}, "rates": {"about": "By transition-state theory, at kT/h over the highest in free energy of the top and the two sides, with no tunnelling, diffusion or count of equivalent paths. Where two fragments meet, a constant is per site, and is to be multiplied by both coverages. The adsorbate's atoms vibrate harmonically on a rigid slab, with imaginary modes and those under 50 cm⁻¹ raised to that, which understates the entropy of what is loosely bound.", "°C": [200, 300, 400], "forward": {"rev-vdW-DF2_zero_point_change_to_the_top_eV": -0.13, "rev-vdW-DF2_prefactor_over_the_top_at_300_°C_per_s": "5.2e+12", "log10_rate_constant_per_s": {"rev-vdW-DF2": [7.5, 8.5, 9.2], "r²SCAN+rVV10": [7.5, 8.4, 9.1], "optB88-vdW": [7.0, 8.0, 8.8], "RPBE": [7.1, 8.1, 8.9], "range": [0.5, 0.5, 0.4], "range_without_RPBE": [0.5, 0.5, 0.4]}}, "backward": {"rev-vdW-DF2_zero_point_change_to_the_top_eV": 0.0, "rev-vdW-DF2_prefactor_over_the_top_at_300_°C_per_s": "4.2e+12", "log10_rate_constant_per_s": {"rev-vdW-DF2": [5.2, 6.5, 7.4], "r²SCAN+rVV10": [4.4, 5.9, 6.9], "optB88-vdW": [5.2, 6.5, 7.4], "RPBE": [5.8, 7.0, 7.9], "range": [1.4, 1.1, 1.0], "range_without_RPBE": [0.8, 0.6, 0.5]}}}, "in_rev-vdW-DF2": {"apart": {"CH3C(C)CC(CH2)CH2*": "C to 4 Ru; C to 1 Ru (×2); C to 2 Ru (×3)", "CH3C(C)CC(CH)CH2*": "C to 4 Ru; C to 1 Ru (×2); C to 2 Ru (×2); C to 3 Ru", "H*": "H to 2 Ru"}, "along_the_path": {"before": {"eV_against_the_top_on_the_structures_mesh": -0.62, "parting_C9–H10_Å": 1.12, "bonded": "C to 4 Ru; C to 1 Ru (×2); C to 2 Ru (×3)"}, "top": {"eV_against_the_top_on_the_structures_mesh": 0.0, "parting_C9–H10_Å": 1.67, "bonded": "C to 4 Ru; C to 1 Ru (×3); C to 2 Ru (×2); H to 1 Ru"}, "after": {"eV_against_the_top_on_the_structures_mesh": -0.61, "parting_C9–H10_Å": 2.83, "bonded": "C to 4 Ru; C to 1 Ru (×3); C to 2 Ru (×2); H to 2 Ru"}}, "at_the_top": {"bonds_to_the_slab_Å": {"C1–Ru(s)": [2.08, 2.2, 2.22, 2.37], "C2–Ru(s)": [2.32], "C7–Ru(s)": [2.14, 2.16], "C8–Ru(s)": [2.11], "C9–Ru(s)": [2.05, 2.13], "H10–Ru(s)": [1.67], "C12–Ru(s)": [2.27]}, "own_bonds_Å": {"C1–C2": 1.49, "C2–C3": 1.51, "C2–C7": 1.44, "C7–C8": 1.5, "C8–C9": 1.48, "C8–C12": 1.46}, "bader_charge_e": -1.29, "bader_charges_e": {"C1": -0.55, "C2": -0.05, "C3": 0.02, "C7": -0.28, "C8": -0.07, "C9": -0.29, "C12": -0.2}, "work_function_eV": {"clean": 4.87, "with_it": 4.45}, "d_band_centre_of_the_bonded_atoms_when_clean_eV": -1.44, "largest_move_of_a_slab_atom_Å": 0.15, "wavenumbers_cm-1": "858i 120 157 161 208 248 261 290 299 354 396 430 462 499 560 571 616 646 682 784 805 879 890 939 973 994 1074 1153 1188 1195 1274 1341 1382 1416 1423 1776 2923 2926 2956 2983 3032 3064", "structure_Å": "C1 0.00 0.00 0.10; C2 -1.12 -0.19 1.06; C3 -1.14 0.71 2.28; H4 -2.09 0.66 2.82; H5 -0.93 1.75 1.99; H6 -0.34 0.38 2.97; C7 -2.06 -1.28 0.92; C8 -3.35 -1.36 1.67; C9 -4.39 -0.32 1.61; H10 -3.93 1.29 1.57; H11 -5.16 -0.34 2.40; C12 -3.90 -2.67 1.96; H13 -3.18 -3.50 2.06; H14 -4.76 -2.73 2.64; Ru(s) -0.48 1.47 -1.49; Ru(s) -0.18 -1.26 -1.54; Ru(s) 1.68 1.66 -0.13; Ru(s) 1.96 -0.96 -0.13; Ru(s) -2.53 -0.05 -0.77; Ru(s) -2.22 -2.71 -0.70; Ru(s) -4.61 -1.73 0.02; Ru(s) -4.75 1.06 0.13"}}, "run_times": ["a search for a fragment's poses with the learned potential PET-MAD (94 atoms): 690 s on 16 vCPUs (AMD EPYC).", "a search for a step's saddles with the learned potential PET-MAD (94 atoms): 575 s on 16 vCPUs (AMD EPYC).", "rev-vdW-DF2 search for a saddle and its ends in our DFT code, with the learned potential PET-MAD choosing the steps (94 atoms): 1,254 s on 16 vCPUs (Intel Xeon).", "rev-vdW-DF2 relaxation of a slab in our DFT code (80 atoms): 45 s on 16 vCPUs (AMD EPYC).", "rev-vdW-DF2 single point on a slab in our DFT code, with a search for lower electronic states, 3 runs (80 to 94 atoms): 31 to 938 s each on 16 vCPUs (AMD EPYC, Intel Xeon).", "r²SCAN+rVV10 single point on a slab in our DFT code, with a search for lower electronic states, 2 runs (80 to 94 atoms): 170 to 316 s each on 16 vCPUs (AMD EPYC).", "optB88-vdW single point on a slab in our DFT code, with a search for lower electronic states, 2 runs (80 to 94 atoms): 45 to 83 s each on 16 vCPUs (AMD EPYC).", "RPBE single point on a slab in our DFT code, with a search for lower electronic states, 2 runs (80 to 94 atoms): 39 to 63 s each on 16 vCPUs (AMD EPYC).", "searches for saddles and their ends with a learned potential, and not DFT (94 atoms): 35 s on one shared H100.", "rev-vdW-DF2 force constants of an adsorbate by finite differences in our DFT code, 3 runs (94 atoms): 612 to 2,334 s each on 16 vCPUs (AMD EPYC, Intel Xeon)."]}